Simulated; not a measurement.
{"material": "amorphous P₂Si₂O₉ on GaN", "family": "amorphous insulators on GaN and silicon carbide", "design": {"channel": "GaN", "host": "P", "guest": "Si", "share": 0.5, "nitrogen": 0}, "what": "one cell of amorphous P₂Si₂O₉", "formula": "O81P18Si18", "method": "Quenched from the melt with the learned potential PET-MAD, which also gave the vibrations, and relaxed with its cell in r²SCAN (our DFT code). The gap with vibrations is from one snapshot, so its difference from the gap at rest is noisy. A gap is at Γ. It passes over one filled level for every 20 anions, and up to as many empty ones that are spread over fewer than ten atoms. The optical permittivity is from r²SCAN in VASP.", "check_against_measurements": {"summary": "Barriers for holes were compared with 18 photoemission values from three groups, mostly of simple oxides on GaN. A change of insulator within one group's values was 0.63 eV off, against 1.03 eV for predicting no change, but among the metal oxides alone it was hardly better than predicting no change. Barriers for electrons failed the same check (1.6 eV off, no better than no change), and oxynitrides, the interface's own dipole and the other properties are unchecked.", "properties": {"barrier for holes": {"bar": "missed, with an error in a change of 0.63 eV, where 0.5 was allowed and predicting no change gives 1.03", "least_change_taken_as_resolved": "0.65 eV"}}, "failed": {"barrier for electrons": "an error in a change of 1.63 eV, against a bar of 0.50 and 1.60 for predicting no change"}}, "known_limit": "Against 12 measured cases on GaN and SiC, ten of this method's conduction edges were within about 0.8 eV, as often high as low. MgO's was about 3 eV too low, and that of an oxide of Al and Ti 1.5 eV too high. So a change in the barrier for electrons between insulators was no better than predicting none.", "caveats": ["By our own rule, a cell is partly crystallised if its cations' strongest Bragg peak is over half a perfect crystal's. Glassy ones have 0.15 to 0.4 of it, and some lie between.", "The hybrid's gaps of these glasses can miss those of real films by about 2 eV either way. Silica's is 9.9 eV against a measured 8.9 (Afanas'ev and Stesmans, 2000), and MgO's barriers on GaN are 2.3 eV for holes and 0.1 for electrons, against a measured 1.2 and 2.8 (Supardan and colleagues, 2019)."], "quench_ps": 13.8, "partly_crystallised": false, "density_g_cm3": 2.232, "optical_permittivity_zz": 2.132, "gap_ev": {"r2scan": 5.728, "hse06": 6.846, "dielectric_dependent_pbe0": 9.924, "dielectric_dependent_pbe0_with_vibrations": 9.158}, "cations": {"P": {"anions_around": 4.0, "median_bond_angstrom": 1.567}, "Si": {"anions_around": 4.111, "median_bond_angstrom": 1.627}}, "largest_force_left_ev_angstrom": 0.025, "structure_from_learned_potential": {"lattice_angstrom": [[12.013, 0.0, 0.0], [0.0, 12.013, 0.0], [0.0, 0.0, 12.013]], "sites_fractional": [["O", 0.0454, 0.9708, 0.0267], ["O", 0.6318, 0.0569, 0.4704], ["O", 0.6996, 0.0777, 0.1292], ["O", 0.2873, 0.6156, 0.7042], ["O", 0.419, 0.2801, 0.377], ["O", 0.6992, 0.2453, 0.3999], ["O", 0.9722, 0.3648, 0.125], ["Si", 0.7945, 0.5537, 0.4272], ["O", 0.5492, 0.5564, 0.2072], ["O", 0.9835, 0.6164, 0.1785], ["O", 0.535, 0.2444, 0.7307], ["O", 0.5147, 0.1253, 0.2388], ["O", 0.2042, 0.2274, 0.8166], ["O", 0.5125, 0.9777, 0.0695], ["Si", 0.1652, 0.35, 0.7902], ["O", 0.0767, 0.8356, 0.8542], ["Si", 0.3455, 0.5317, 0.7978], ["Si", 0.0014, 0.8636, 0.9607], ["O", 0.2432, 0.6967, 0.5212], ["O", 0.2982, 0.8077, 0.8911], ["O", 0.4095, 0.0773, 0.4208], ["Si", 0.415, 0.3204, 0.5049], ["O", 0.2939, 0.1384, 0.2463], ["P", 0.5597, 0.5915, 0.3364], ["Si", 0.8068, 0.1183, 0.1985], ["O", 0.9482, 0.3504, 0.4705], ["P", 0.7678, 0.7871, 0.5364], ["O", 0.0354, 0.6943, 0.5684], ["O", 0.8437, 0.2457, 0.8314], ["P", 0.0281, 0.0963, 0.0587], ["P", 0.0306, 0.2745, 0.4261], ["P", 0.0657, 0.3517, 0.1997], ["O", 0.0321, 0.3557, 0.8138], ["O", 0.9858, 0.0126, 0.629], ["O", 0.8181, 0.892, 0.5036], ["O", 0.1136, 0.6508, 0.3682], ["P", 0.934, 0.7308, 0.14], ["O", 0.8238, 0.7048, 0.0708], ["O", 0.5919, 0.6479, 0.7252], ["O", 0.9204, 0.5619, 0.3795], ["Si", 0.4424, 0.1553, 0.6893], ["O", 0.4667, 0.7803, 0.0071], ["P", 0.1225, 0.6513, 0.4978], ["O", 0.0383, 0.258, 0.2983], ["O", 0.5157, 0.4076, 0.0711], ["P", 0.925, 0.3001, 0.7614], ["O", 0.5439, 0.1997, 0.0363], ["O", 0.9188, 0.0912, 0.1331], ["O", 0.732, 0.719, 0.8663], ["Si", 0.2667, 0.1202, 0.8691], ["Si", 0.0228, 0.5721, 0.299], ["P", 0.609, 0.454, 0.1478], ["P", 0.7061, 0.6824, 0.7449], ["O", 0.4133, 0.3179, 0.917], ["O", 0.2749, 0.1337, 0.003], ["O", 0.8159, 0.6753, 0.5015], ["O", 0.1332, 0.5154, 0.5188], ["Si", 0.7444, 0.1166, 0.4357], ["O", 0.7862, 0.4266, 0.3365], ["O", 0.2199, 0.8156, 0.6929], ["P", 0.9513, 0.1188, 0.5853], ["Si", 0.7702, 0.4704, 0.6659], ["O", 0.4842, 0.0446, 0.6228], ["O", 0.9187, 0.8125, 0.2284], ["O", 0.6606, 0.8442, 0.0266], ["O", 0.6482, 0.8765, 0.3025], ["Si", 0.201, 0.8699, 0.8173], ["P", 0.5821, 0.8215, 0.3877], ["O", 0.4425, 0.4571, 0.7444], ["O", 0.3691, 0.2744, 0.121], ["O", 0.7507, 0.7822, 0.6696], ["O", 0.7145, 0.4795, 0.096], ["O", 0.8081, 0.0735, 0.3259], ["O", 0.1707, 0.3641, 0.6521], ["O", 0.6871, 0.6036, 0.3532], ["P", 0.3024, 0.729, 0.6391], ["O", 0.7961, 0.5894, 0.7258], ["Si", 0.4067, 0.1585, 0.3146], ["O", 0.6411, 0.7738, 0.4949], ["O", 0.239, 0.4534, 0.8344], ["O", 0.6633, 0.4165, 0.7238], ["O", 0.9775, 0.2204, 0.6654], ["O", 0.1225, 0.1173, 0.1431], ["O", 0.543, 0.9224, 0.8653], ["O", 0.3177, 0.4212, 0.5125], ["O", 0.3879, 0.6172, 0.896], ["Si", 0.5044, 0.0179, 0.4933], ["O", 0.7558, 0.4807, 0.5342], ["O", 0.0242, 0.1691, 0.962], ["P", 0.545, 0.8857, 0.9804], ["O", 0.179, 0.3145, 0.1539], ["Si", 0.54, 0.3749, 0.6958], ["O", 0.0196, 0.7588, 0.045], ["O", 0.8819, 0.3991, 0.6894], ["O", 0.3807, 0.113, 0.799], ["O", 0.0266, 0.1538, 0.4761], ["O", 0.2091, 0.0017, 0.8342], ["O", 0.1564, 0.3152, 0.4535], ["Si", 0.7713, 0.7861, 0.9747], ["P", 0.7285, 0.324, 0.3023], ["Si", 0.5667, 0.0933, 0.1196], ["P", 0.1952, 0.4066, 0.537], ["O", 0.0926, 0.4572, 0.2747], ["P", 0.3522, 0.7202, 0.9714], ["O", 0.4145, 0.7682, 0.6207], ["O", 0.3699, 0.227, 0.5946], ["O", 0.8293, 0.1359, 0.5412], ["O", 0.4897, 0.8911, 0.4456], ["O", 0.7925, 0.2555, 0.215], ["O", 0.5155, 0.7158, 0.3395], ["O", 0.8685, 0.8721, 0.9384], ["P", 0.4539, 0.2958, 0.0289], ["O", 0.5248, 0.3714, 0.5604], ["O", 0.4955, 0.5175, 0.4066], ["Si", 0.2456, 0.1904, 0.1281], ["O", 0.2867, 0.6881, 0.0677], ["O", 0.6145, 0.3579, 0.244]]}, "structure_after_r2scan": {"lattice_angstrom": [[12.129, -0.025, -0.022], [-0.025, 12.236, -0.493], [-0.022, -0.493, 11.847]], "sites_fractional": [["O", 0.0491, 0.9601, 0.0436], ["O", 0.6345, 0.061, 0.4463], ["O", 0.6983, 0.0895, 0.1042], ["O", 0.2915, 0.6099, 0.7045], ["O", 0.4196, 0.276, 0.3775], ["O", 0.6985, 0.2492, 0.3896], ["O", 0.9833, 0.3455, 0.0982], ["Si", 0.787, 0.5503, 0.4391], ["O", 0.5397, 0.5487, 0.2185], ["O", 0.9778, 0.624, 0.1841], ["O", 0.5316, 0.2535, 0.7341], ["O", 0.5187, 0.1348, 0.2248], ["O", 0.2021, 0.2276, 0.8067], ["O", 0.512, 0.9863, 0.0499], ["Si", 0.1657, 0.3483, 0.7851], ["O", 0.0873, 0.8305, 0.8601], ["Si", 0.3436, 0.5341, 0.8013], ["Si", 0.0076, 0.8532, 0.9669], ["O", 0.2445, 0.6835, 0.5234], ["O", 0.3059, 0.8192, 0.9007], ["O", 0.4173, 0.071, 0.3992], ["Si", 0.4139, 0.3215, 0.5079], ["O", 0.2976, 0.1398, 0.2332], ["P", 0.5467, 0.582, 0.353], ["Si", 0.8065, 0.1269, 0.1765], ["O", 0.9525, 0.3606, 0.4729], ["P", 0.758, 0.7826, 0.5635], ["O", 0.0406, 0.6889, 0.5864], ["O", 0.8494, 0.2521, 0.8364], ["P", 0.0321, 0.0875, 0.0453], ["P", 0.0269, 0.2815, 0.4168], ["P", 0.0616, 0.3488, 0.1907], ["O", 0.0354, 0.3561, 0.8164], ["O", 0.9895, 0.0204, 0.5967], ["O", 0.8102, 0.8834, 0.5362], ["O", 0.1057, 0.6432, 0.3777], ["P", 0.9419, 0.7396, 0.1497], ["O", 0.8248, 0.721, 0.0896], ["O", 0.593, 0.6365, 0.7324], ["O", 0.9066, 0.5718, 0.382], ["Si", 0.4415, 0.1643, 0.684], ["O", 0.4775, 0.7848, 0.0059], ["P", 0.1219, 0.6434, 0.5077], ["O", 0.0238, 0.2639, 0.2859], ["O", 0.5208, 0.4053, 0.0646], ["P", 0.926, 0.3028, 0.7636], ["O", 0.5355, 0.2016, 0.0204], ["O", 0.918, 0.1006, 0.1109], ["O", 0.7239, 0.7086, 0.8889], ["Si", 0.2634, 0.1238, 0.8579], ["Si", 0.0088, 0.5748, 0.3021], ["P", 0.6071, 0.454, 0.1516], ["P", 0.7036, 0.6757, 0.7612], ["O", 0.4, 0.3184, 0.916], ["O", 0.2749, 0.1441, 0.9939], ["O", 0.803, 0.6701, 0.5234], ["O", 0.133, 0.5107, 0.5224], ["Si", 0.7433, 0.1235, 0.4163], ["O", 0.7864, 0.4264, 0.3393], ["O", 0.2311, 0.8068, 0.698], ["P", 0.9505, 0.1248, 0.5665], ["Si", 0.7721, 0.4679, 0.6749], ["O", 0.4933, 0.0606, 0.6089], ["O", 0.9448, 0.8276, 0.2396], ["O", 0.6673, 0.8588, 0.0357], ["O", 0.661, 0.8379, 0.3199], ["Si", 0.2085, 0.8693, 0.8228], ["P", 0.5841, 0.8072, 0.4056], ["O", 0.4457, 0.461, 0.7562], ["O", 0.3713, 0.2824, 0.1232], ["O", 0.7447, 0.7778, 0.6982], ["O", 0.7126, 0.485, 0.1075], ["O", 0.805, 0.0804, 0.3011], ["O", 0.1626, 0.3573, 0.6448], ["O", 0.6719, 0.5894, 0.3756], ["P", 0.3095, 0.7174, 0.6407], ["O", 0.7972, 0.5886, 0.7382], ["Si", 0.4101, 0.1573, 0.3041], ["O", 0.6316, 0.7728, 0.5216], ["O", 0.2393, 0.4541, 0.8294], ["O", 0.666, 0.4161, 0.7308], ["O", 0.9723, 0.223, 0.6586], ["O", 0.1206, 0.1313, 0.1302], ["O", 0.5623, 0.8974, 0.8537], ["O", 0.3151, 0.4176, 0.5198], ["O", 0.3782, 0.6247, 0.9047], ["Si", 0.5107, 0.0235, 0.4776], ["O", 0.7593, 0.4741, 0.5417], ["O", 0.0325, 0.1282, 0.9332], ["P", 0.5552, 0.8835, 0.9738], ["O", 0.1833, 0.3199, 0.1654], ["Si", 0.5415, 0.3796, 0.7024], ["O", 0.0211, 0.7508, 0.0458], ["O", 0.8819, 0.3994, 0.6993], ["O", 0.3765, 0.1159, 0.7857], ["O", 0.0212, 0.1636, 0.4582], ["O", 0.2139, 0.9998, 0.8284], ["O", 0.1551, 0.3166, 0.4385], ["Si", 0.7749, 0.7897, 0.989], ["P", 0.727, 0.3264, 0.297], ["Si", 0.566, 0.103, 0.1003], ["P", 0.1925, 0.4035, 0.535], ["O", 0.0706, 0.4586, 0.2688], ["P", 0.3562, 0.7354, 0.98], ["O", 0.421, 0.7512, 0.6201], ["O", 0.3688, 0.2312, 0.5923], ["O", 0.8285, 0.1394, 0.5237], ["O", 0.4962, 0.8925, 0.4477], ["O", 0.7934, 0.2612, 0.2044], ["O", 0.5072, 0.7049, 0.3631], ["O", 0.8755, 0.8609, 0.942], ["P", 0.4485, 0.2982, 0.0246], ["O", 0.5243, 0.3721, 0.5649], ["O", 0.4778, 0.5106, 0.4144], ["Si", 0.247, 0.1987, 0.1238], ["O", 0.2952, 0.7201, 0.0823], ["O", 0.6143, 0.3586, 0.2407]]}, "run_times": ["r²SCAN and HSE06 on the channel's crystal in our DFT code (4 atoms): 11 s on 16 vCPUs (Intel Xeon).", "melt, quench and vibrations of the glass with PET-MAD, 6 runs (117 atoms): 1,514 to 3,008 s each on 4 vCPUs (AMD EPYC, Intel Xeon).", "r²SCAN relaxation of the glass in our DFT code, 6 runs (117 atoms): 183 to 1,057 s each on 16 vCPUs (AMD EPYC).", "levels of the glass in our DFT code, once with HSE06 and twice with dielectric-dependent PBE0, 6 runs (117 atoms): 254 to 480 s each on 16 vCPUs (AMD EPYC).", "melt and quench of the insulator on the channel with PET-MAD, 10 runs (294 atoms): 775 to 1,729 s each on 16 vCPUs (AMD EPYC, Intel Xeon).", "r²SCAN relaxation of the stack in our DFT code, 10 runs (384 atoms): 437 to 1,149 s each on 16 vCPUs (AMD EPYC, Intel Xeon)."]}